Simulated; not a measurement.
{"material": "Fm-3m LaBi(100) on Fm-3m CoSi₂(111)", "family": "joints between two conductors", "design": {"substrate": "CoSi2", "film": "LaBi", "fit": 1}, "method": "One abrupt interface between two stoichiometric slabs in vacuum, at 0 K, with the film strained to the substrate. Indices are on the axes of each space group's standard setting. Each crystal was relaxed beforehand in r²SCAN+rVV10 in VASP. The learned potential PET-MAD ranked its faces and endings, and with D3 chose the arrangement, and but for magnetic metals and some other magnets set the film's thinning and inner displacements and each slab's far face, which DFT holds as they are. r²SCAN+rVV10 in our DFT code (PAW, 480 eV, dipole correction) relaxed up to 6 Å on each side of the interface, and the same atoms of each slab alone, for up to three pairs of endings. The values are those of the pair with the highest work of separation less the cost of its two cuts, which is the potential's less what the bare slabs gain in DFT.", "check_against_measurements": {"summary": "The works were compared with published values for 30 pairs. The 6 pairs of solid elements, whose values rest on estimated surface energies, were 0.27 J/m² off (root mean square), but the 24 of a metal on a carbide, nitride or boride, mostly measured as liquid drops and then raised by 28% (the median by which the solid metals' calculated surface energies exceed their liquids' measured surface tensions), were 1.3 J/m² too high on average, and their differences hardly beat predicting none (1.15 against 1.26 J/m²). The work functions of 41 faces, nearly all of elements, were 0.31 eV off, and 0.11 eV too low on average. Works between other compounds, and the distance, are unchecked. About a fifth of the library was added after this comparison: most of its magnets, ordered alloys and semimetals, every crystal of over 24 atoms, and those with Pr, Nd or a noble gas.", "properties": {"work of separation": {"bar": "missed, with an error in a change of 1.18 J/m², against a bar of 0.45 and 1.44 for predicting no change", "least_change_taken_as_resolved": "1.45 J/m²"}, "contact potential": {"bar": "missed, with an error in a change of 0.41 eV, against a bar of 0.30 and 0.82 for predicting no change", "least_change_taken_as_resolved": "0.45 eV"}}}, "warnings": ["Nothing tests how far the two crystals would react in time, or whether this interface could be grown. Other faces, endings or oxygen contents can give very different values."], "caution": "Some of these results are doubtful; see the notes after them.", "substrate": {"formula": "CoSi2", "space_group": "Fm-3m", "lattice_lengths_A": [5.308, 5.308, 5.308], "face": "(111)", "cells_in_the_ending": 1, "outer_planes_before_relaxing": "Si, Co at 0.8 Å, Si at 1.5 Å", "on_the_relaxed_bare_face": "each element's outermost atom lies at a depth of 0.0 Å for Si and 0.6 Å for Co", "bare_work_function_eV": 5.23}, "film": {"formula": "LaBi", "space_group": "Fm-3m", "lattice_lengths_A": [6.63, 6.63, 6.63], "face": "(100)", "cells_in_the_ending": 1, "outer_planes_before_relaxing": "LaBi, LaBi at 3.3 Å", "on_the_relaxed_bare_face": "each element's outermost atom lies at a depth of 0.0 Å for Bi and 0.2 Å for La", "note": "The lattice lengths are the unstrained crystal's, and the bare levels the strained film's.", "bare_work_function_eV": 3.83}, "fit": "5 cells of LaBi(100) on 9 of CoSi₂(111), with [001] along [1-21], in 109.8 Å² and 148 atoms; the film is strained by +1.9% and −1.9% in the plane and +0.2% along its normal", "values": {"work_of_separation_J_per_m2": 1.49, "shortest_distance_across_A": 2.86, "contact_potential_eV": -1.4}, "standard_errors": {}, "definitions": {"work_of_separation_J_per_m2": "The energy to part the interface into two relaxed slabs, with the film still strained.", "shortest_distance_across_A": "The shortest distance between an atom of the substrate and one of the film.", "contact_potential_eV": "The film's work function less the substrate's, on the bare faces that join."}, "search": ["the learned potential PET-MAD, with D3's dispersion, relaxed 32 placings, and has a work of separation of 1.60 J/m² for this one", "CoSi₂ ends, before relaxing and in one cell of its face, in Si, Co at 0.8 Å, Si at 1.5 Å", "LaBi ends, before relaxing and in one cell of its face, in LaBi, LaBi at 3.3 Å"], "other_endings": [], "bonding": "shortest distance across 2.86 Å (Bi–Si, the film's atom first); contacts within 1.17 times their covalent radii and 0.7 Å of both atoms' shortest: Bi–Si 4.6 per nm² at 2.86–2.93 Å, Bi–Co 3.6 per nm² at 2.87–3.01 Å, La–Si 11.8 per nm² at 2.98–3.66 Å, La–Co 6.4 per nm² at 3.02–3.68 Å", "structure": {"cell_A": [[0.0, 6.501, 0.0], [-16.89, -3.25, 0.0], [0.0, 0.0, 35.84]], "symbols": "Si Co Si Si Co Si Si Co Si Si Co Si Si Co Si Si Co Si Si Co Si Si Co Si Si Co Si Si Co Si Si Co Si Si Co Si Si Co Si Si Co Si Si Co Si Si Co Si Si Co Si Si Co Si Si Co Si Si Co Si Si Co Si Si Co Si Si Co Si Si Co Si Si Co Si Si Co Si Si Co Si Si Co Si Si Co Si Si Co Si Si Co Si Si Co Si Si Co Si Si Co Si Si Co Si Si Co Si La Bi La Bi La Bi La Bi La Bi La Bi La Bi La Bi La Bi La Bi La Bi La Bi La Bi La Bi La Bi La Bi La Bi La Bi La Bi La Bi", "substrate_atoms": 108, "positions_from_the_learned_potential_A": [[-15.02, 2.17, 6.58], [-15.02, -0.0, 7.19], [-13.14, 1.08, 7.97], [-15.02, 0.0, 9.5], [-13.14, 1.08, 10.27], [-15.02, 2.17, 11.03], [-13.14, 1.1, 12.56], [-15.03, 2.18, 13.33], [-15.02, -0.0, 14.05], [-15.03, 2.16, 15.58], [-15.05, -0.06, 16.35], [-13.25, 1.05, 17.0], [-11.27, 2.17, 6.58], [-11.26, -0.0, 7.19], [-9.39, 1.08, 7.97], [-11.26, 0.0, 9.5], [-9.39, 1.08, 10.27], [-11.26, 2.17, 11.03], [-9.38, 1.07, 12.55], [-11.24, 2.15, 13.35], [-11.26, 0.01, 14.12], [-11.24, 2.15, 15.61], [-11.26, 0.02, 16.52], [-9.33, 1.11, 16.9], [-13.14, -1.08, 6.58], [-13.14, 3.25, 7.19], [-11.26, -2.17, 7.97], [-13.14, 3.25, 9.5], [-11.27, -2.17, 10.27], [-13.14, -1.08, 11.03], [-11.27, 4.32, 12.56], [-13.12, -1.07, 13.33], [-13.13, 3.25, 14.05], [-13.11, -1.08, 15.58], [-13.1, 3.19, 16.35], [-11.31, -2.15, 16.98], [-7.51, 2.17, 6.58], [-7.51, -0.0, 7.19], [-5.63, 1.08, 7.97], [-7.51, 0.0, 9.5], [-5.64, 1.08, 10.27], [-7.51, 2.17, 11.03], [-5.63, 1.1, 12.55], [-7.52, 2.18, 13.33], [-7.51, -0.0, 14.02], [-7.51, 2.18, 15.59], [-7.53, -0.03, 16.26], [-5.63, 0.99, 16.97], [-9.39, -1.08, 6.58], [-9.39, 3.25, 7.19], [-7.51, 4.33, 7.97], [-9.39, 3.25, 9.5], [-7.51, 4.33, 10.27], [-9.39, -1.08, 11.03], [-7.52, 4.34, 12.55], [-9.41, -1.1, 13.35], [-9.39, 3.25, 14.12], [-9.41, -1.1, 15.6], [-9.39, 3.31, 16.5], [-7.42, 4.33, 16.99], [-3.76, 2.17, 6.58], [-3.76, -0.0, 7.19], [-1.88, 1.08, 7.97], [-3.76, 0.0, 9.5], [-1.88, 1.08, 10.27], [-3.76, 2.17, 11.03], [-1.88, 1.07, 12.55], [-3.74, 2.18, 13.33], [-3.75, -0.0, 14.02], [-3.75, 2.17, 15.59], [-3.73, -0.03, 16.26], [-1.93, 1.1, 16.9], [-5.64, -1.08, 6.58], [-5.63, 3.25, 7.19], [-3.76, 4.33, 7.97], [-5.63, 3.25, 9.5], [-3.76, 4.33, 10.27], [-5.63, -1.08, 11.03], [-3.74, 4.34, 12.55], [-5.63, 5.41, 13.3], [-5.63, 3.24, 14.06], [-5.63, 5.39, 15.55], [-5.63, 3.17, 16.4], [-3.84, 4.33, 16.99], [-0.01, 2.17, 6.58], [-0.0, 6.5, 7.19], [-15.02, -2.17, 7.97], [-0.0, 0.0, 9.5], [-15.02, -2.17, 10.27], [-0.0, 2.17, 11.03], [-15.01, -2.15, 12.56], [-0.02, 2.15, 13.35], [-0.0, 0.0, 14.13], [-0.02, 2.15, 15.61], [-16.89, -3.23, 16.52], [-14.9, -2.21, 17.0], [-1.88, 5.42, 6.58], [-1.88, 3.25, 7.19], [-0.0, 4.33, 7.97], [-1.88, 3.25, 9.5], [-0.01, 4.33, 10.27], [-1.88, 5.42, 11.03], [-16.88, 1.07, 12.56], [-1.85, 5.4, 13.35], [-1.87, 3.25, 14.12], [-1.85, 5.39, 15.6], [-1.87, 3.3, 16.5], [-16.84, 1.09, 16.98], [-2.24, 2.92, 29.12], [-5.62, 2.92, 29.26], [-2.24, -0.34, 25.97], [-2.24, 2.91, 25.91], [-2.22, 2.87, 22.63], [-2.23, -0.38, 22.59], [-2.3, 5.81, 19.21], [-2.17, 2.62, 19.23], [-9.0, 2.92, 29.12], [-12.37, 2.92, 29.26], [-8.99, -0.34, 25.97], [-9.0, 2.91, 25.91], [-9.01, 2.87, 22.63], [-9.01, -0.37, 22.59], [-8.94, -0.67, 19.22], [-9.06, 2.64, 19.23], [-5.62, -0.33, 29.12], [-8.99, -0.33, 29.26], [-5.61, 2.91, 25.97], [-5.62, -0.34, 25.91], [-5.61, -0.29, 22.7], [-5.62, 2.96, 22.68], [-5.62, 3.08, 19.4], [-5.62, -0.13, 19.53], [-15.75, 2.92, 29.12], [-2.24, -0.33, 29.26], [-15.75, -0.34, 25.97], [-15.75, 2.91, 25.91], [-15.78, 2.94, 22.66], [-15.72, -0.31, 22.64], [-15.59, -0.33, 19.38], [-15.95, 2.94, 19.26], [-12.37, -0.33, 29.12], [-15.75, -0.33, 29.26], [-12.37, 2.91, 25.97], [-12.38, -0.34, 25.91], [-12.35, -0.32, 22.66], [-12.4, 2.94, 22.64], [-12.52, 2.9, 19.38], [-12.18, -0.33, 19.25]], "relaxed_positions_A": [[-15.02, 2.17, 6.58], [-15.02, -0.0, 7.19], [-13.14, 1.08, 7.97], [-15.02, 0.0, 9.5], [-13.14, 1.08, 10.27], [-15.02, 2.17, 11.03], [-13.13, 1.09, 12.56], [-15.03, 2.17, 13.33], [-15.02, -0.01, 14.06], [-15.02, 2.16, 15.58], [-15.04, -0.05, 16.36], [-13.25, 1.06, 16.98], [-11.27, 2.17, 6.58], [-11.26, -0.0, 7.19], [-9.39, 1.08, 7.97], [-11.26, 0.0, 9.5], [-9.39, 1.08, 10.27], [-11.26, 2.17, 11.03], [-9.38, 1.07, 12.56], [-11.24, 2.16, 13.35], [-11.27, 0.0, 14.12], [-11.23, 2.15, 15.62], [-11.27, 0.02, 16.53], [-9.33, 1.1, 16.91], [-13.14, -1.08, 6.58], [-13.14, 3.25, 7.19], [-11.26, -2.17, 7.97], [-13.14, 3.25, 9.5], [-11.27, -2.17, 10.27], [-13.14, -1.08, 11.03], [-11.26, 4.32, 12.56], [-13.13, -1.08, 13.33], [-13.13, 3.24, 14.06], [-13.12, -1.09, 15.58], [-13.1, 3.2, 16.36], [-11.31, -2.15, 16.96], [-7.51, 2.17, 6.58], [-7.51, -0.0, 7.19], [-5.63, 1.08, 7.97], [-7.51, 0.0, 9.5], [-5.64, 1.08, 10.27], [-7.51, 2.17, 11.03], [-5.63, 1.1, 12.56], [-7.52, 2.18, 13.34], [-7.5, 0.0, 14.02], [-7.51, 2.18, 15.61], [-7.53, -0.02, 16.28], [-5.63, 0.98, 16.98], [-9.39, -1.08, 6.58], [-9.39, 3.25, 7.19], [-7.51, 4.33, 7.97], [-9.39, 3.25, 9.5], [-7.51, 4.33, 10.27], [-9.39, -1.08, 11.03], [-7.52, 4.34, 12.56], [-9.41, -1.09, 13.35], [-9.38, 3.26, 14.13], [-9.41, -1.1, 15.61], [-9.39, 3.31, 16.54], [-7.42, 4.35, 17.01], [-3.76, 2.17, 6.58], [-3.76, -0.0, 7.19], [-1.88, 1.08, 7.97], [-3.76, 0.0, 9.5], [-1.88, 1.08, 10.27], [-3.76, 2.17, 11.03], [-1.88, 1.07, 12.56], [-3.74, 2.18, 13.34], [-3.76, -0.0, 14.03], [-3.75, 2.18, 15.61], [-3.72, -0.02, 16.28], [-1.92, 1.1, 16.91], [-5.64, -1.08, 6.58], [-5.63, 3.25, 7.19], [-3.76, 4.33, 7.97], [-5.63, 3.25, 9.5], [-3.76, 4.33, 10.27], [-5.63, -1.08, 11.03], [-3.74, 4.34, 12.56], [-5.63, 5.41, 13.31], [-5.63, 3.24, 14.09], [-5.63, 5.39, 15.57], [-5.63, 3.18, 16.44], [-3.84, 4.36, 17.01], [-0.01, 2.17, 6.58], [-0.0, 6.5, 7.19], [-15.02, -2.17, 7.97], [-0.0, 0.0, 9.5], [-15.02, -2.17, 10.27], [-0.0, 2.17, 11.03], [-15.02, -2.16, 12.56], [-0.02, 2.16, 13.35], [0.0, 0.0, 14.12], [-0.02, 2.15, 15.62], [-16.88, -3.23, 16.52], [-14.9, -2.2, 16.98], [-1.88, 5.42, 6.58], [-1.88, 3.25, 7.19], [-0.0, 4.33, 7.97], [-1.88, 3.25, 9.5], [-0.01, 4.33, 10.27], [-1.88, 5.42, 11.03], [-16.89, 1.07, 12.56], [-1.85, 5.41, 13.35], [-1.88, 3.26, 14.13], [-1.85, 5.4, 15.61], [-1.86, 3.31, 16.54], [-16.84, 1.1, 16.96], [-2.24, 2.95, 29.18], [-5.62, 2.95, 29.32], [-2.24, -0.31, 26.03], [-2.24, 2.94, 25.97], [-2.23, 2.91, 22.68], [-2.23, -0.34, 22.69], [-2.29, 5.86, 19.3], [-2.2, 2.65, 19.31], [-9.0, 2.95, 29.18], [-12.37, 2.95, 29.32], [-8.99, -0.31, 26.03], [-9.0, 2.94, 25.97], [-9.01, 2.91, 22.68], [-9.0, -0.34, 22.69], [-8.94, -0.64, 19.31], [-9.03, 2.65, 19.31], [-5.62, -0.3, 29.18], [-8.99, -0.3, 29.32], [-5.61, 2.94, 26.03], [-5.62, -0.31, 25.97], [-5.62, -0.29, 22.74], [-5.62, 2.97, 22.74], [-5.62, 3.01, 19.45], [-5.62, -0.24, 19.57], [-15.75, 2.95, 29.18], [-2.24, -0.3, 29.32], [-15.75, -0.31, 26.03], [-15.75, 2.94, 25.97], [-15.78, 2.94, 22.7], [-15.73, -0.31, 22.7], [-15.7, -0.41, 19.42], [-15.86, 2.85, 19.32], [-12.37, -0.3, 29.18], [-15.75, -0.3, 29.32], [-12.37, 2.94, 26.03], [-12.38, -0.31, 25.97], [-12.35, -0.31, 22.69], [-12.4, 2.94, 22.7], [-12.41, 2.83, 19.41], [-12.26, -0.42, 19.32]], "largest_force_eV_per_A": 0.029}, "notes_on_the_results": {"warnings": ["LaBi has few states at its Fermi level, which its faces, strain or doping can therefore move, and it's calculated without spin–orbit coupling."]}, "run_times": ["structure search with the learned potential PET-MAD and D3 (148 atoms): 237 s on 16 vCPUs (Intel Xeon).", "r²SCAN+rVV10 relaxation of a slab in our DFT code, 3 runs (40 to 148 atoms): 69 to 443 s each on 16 vCPUs (AMD EPYC, Intel Xeon).", "r²SCAN+rVV10 single point of a slab in our DFT code (148 atoms): 344 s on 60 vCPUs (Intel Xeon).", "r²SCAN+rVV10 single point of a slab in our DFT code, 2 runs (40 to 108 atoms): 269 to 409 s each on 16 vCPUs (Intel Xeon)."]}